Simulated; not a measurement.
{"formula": "Fe6Al5", "space_group": "C2/m", "property": "orbital make-up of the electronic states", "method": {"name": "r²SCAN, with Löwdin's projections of the states", "program": "our DFT code", "known_error": "In our tests on 61 crystals, our DFT code and VASP agreed within 0.05 eV on a centre and 1 point on a share nine times in ten, but another choice of orbitals often changes a share by 10 to 60% of itself, and typically moves a centre by 0.1 eV, or by 0.3 for an early metal's d and 0.7 for a metal's p."}, "notes": ["Our DFT code projects the states on free atoms' orbitals, made orthogonal by Löwdin's method, and our own script averages over energy, so counts and shares are approximate.", "A shell's centre is the mean energy of the middle 80% of its filled states, over all its element's atoms, and its marks are the means around their 10% and 90% points. Its count includes its share of the bonds, so a formally empty shell has one too.", "Energies are from the Fermi level, and states are counted down to −12 eV, or −17 for Al 3p. A shell may have gaps between its marks, so its centre is a mean and needn't be a level. Weight in a distant band can pull a mark far out, and the centre too.", "Densities of states are of both spins, and are converged to about 5%, except beside narrow peaks and in dips. Those at the Fermi level are averaged over about 0.1 eV, so beside a steep edge they take in its tail.", "The rest of the states lies in shells that aren't named, such as most elements' outer s, or in no orbital, as between the atoms. Most metals' empty p shells aren't projected on, so their neighbours' counts and shares take in part of that weight.", "The remaining notes are on the crystal's structure and ground state.", "r²SCAN puts the magnetic metals Cr, Fe and Co too low in energy beside many of their compounds, so one that has been made can seem unstable, most of all where that element is among its competing phases.", "r²SCAN can give a metal moments that are too large, or that the real one lacks, and can choose the wrong order."], "values": {"filled_shells": {"Fe 3d": {"electrons_per_atom": 6.8, "centre_eV": -2.68, "lower_mark_eV": -4.6, "upper_mark_eV": -0.9}, "Al 3p": {"electrons_per_atom": 2.4, "centre_eV": -3.83, "lower_mark_eV": -7.7, "upper_mark_eV": -1.0}}, "states_at_the_fermi_level_per_eV_per_atom": 0.39, "mean_states_per_eV_per_atom_in_ranges_from_the_fermi_level": {"−1.5 to 0 eV": 0.68, "−0.3 to 0 eV": 0.46, "0 to 0.3 eV": 0.46, "0 to 1.5 eV": 0.64}, "shares_at_the_fermi_level_percent": {"Fe 3d": 70, "Al 3p": 20, "the rest": 10}, "states_at_the_fermi_level_per_eV_per_atom_of_its_element": {"Fe 3d": 0.5, "Al 3p": 0.17}}, "structure": {"cell": {"a": 10.096, "b": 7.855, "c": 7.561, "beta": 106.97}, "sites": [["Fe", "4e", 0.25, 0.25, 0], ["Fe", "4g", 0, 0.199, 0], ["Fe", "4i", 0.11, 0, 0.8108], ["Fe", "4i", 0.3658, 0, 0.4963], ["Fe", "8j", 0.227, 0.2742, 0.3321], ["Al", "4i", 0.1172, 0, 0.4676], ["Al", "4i", 0.1998, 0, 0.1615], ["Al", "4i", 0.3735, 0, 0.9009], ["Al", "8j", 0.0379, 0.3051, 0.7053]], "relaxed_in": "r²SCAN", "starting_structure": "a guess, made by putting other elements into another crystal's structure, and relaxing or resizing it with learned potentials"}, "ground_state": {"method": "r²SCAN", "program": "our DFT code", "energy_above_hull_meV_per_atom": 37, "magnetic_order": "ferromagnetic"}, "notes_on_the_results": {"notes": ["Within 1.5 eV of the Fermi level the density of states, per eV and atom and averaged over about 0.1 eV, is highest (1.20) at the lower end of that range. Within 1.5 eV of the Fermi level it is lowest (0.39) at the Fermi level."]}, "run_times": {"this_property": ["Our DFT code, r²SCAN single point with density of states (22 atoms, 180 k-points, 1,089-point k-mesh for the density of states, spin-polarised): 3.6 min on 16 vCPUs (AMD EPYC)."]}}